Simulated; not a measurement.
{"formula": "Y10In3Sn3", "space_group": "P-62m", "property": "relaxed structure and formation energy", "method": {"name": "r²SCAN", "program": "dft", "known_error": "On alloys and other crystals with few anions or none in our tests, it missed measured formation enthalpies by 0.05 eV per atom and volumes by 1.5% on average. Its competing phases and elements may have used any of our builds. Put on one zero, their energies agreed within 0.13 meV per atom in nine of ten, but about one magnetic run in fifty ended in another state."}, "notes": ["A learned potential took the relaxation's first steps, and DFT finished it. No distortion of lower symmetry was looked for, except any that an order of spins or orbitals brings, so the crystal may be unstable against one.", "The values with spin–orbit coupling rest on a further run, with no atom moved and the spins started along c. All the others leave it out.", "The hull is built from a list of measured and predicted phases of these elements, in the same method. Most of those were relaxed by a learned potential and then loosely by DFT, which in a few left the potential's cell as it was.", "In our tests the cohesive energies of 22 transition metals missed by 0.4 eV per atom on average, and a compound carries its elements' errors in proportion.", "The states at the Fermi level are averaged over about 0.1 eV.", "A label such as Y1 counts that element's sites, in the structure's order.", "The formation energy is relative to hcp Y (ferromagnetic in r²SCAN, unlike the real metal; the moments lower that metal by about 40 meV per Y atom), tetragonal In and grey Sn.", "Our list of phases has no other structure of this formula, so none was compared.", "r²SCAN puts grey tin, the reference for Sn, about 0.1 eV per atom too far below white tin, the metal (against the real difference in Mehl et al., arXiv:2010.07168). So a metal's formation energy can be about 0.1 eV too high for each Sn atom, as our fit to measured intermetallics also finds, with a wide scatter. That changes its energy above the hull only where elemental Sn is a competing phase."], "caution": "Some of these results are doubtful; see the notes after them.", "values": {"formation_energy_eV_per_atom": -0.71, "energy_above_hull_meV_per_atom": 0, "cohesive_energy_eV_per_atom": 4.35, "band_gap_eV": 0.0, "states_at_fermi_level_per_eV_per_atom": 0.42, "unenhanced_sommerfeld_coefficient_mJ_per_K2_per_mol_of_atoms": 0.98, "density_g_per_cm3": 5.66, "volume_Å3_per_atom": 29.12, "magnetic_order": "ferromagnetic", "kind_of_order_is_decided_in_this_method": true, "net_moment_μB_per_formula_unit": 0.69, "formation_energy_with_spin_orbit_eV_per_atom": -0.714, "band_gap_with_spin_orbit_eV": 0.0, "states_at_fermi_level_with_spin_orbit_per_eV_per_atom": 0.42, "dimensions_of_bonding": 3, "is_polar": false, "nearest_neighbours_Å": {"Y–Sn": 3.1, "Y–In": 3.11}, "neighbours": {"Y1": "3 In (2 at 3.11 and 1 at 3.25 Å), 2 Sn at 3.63 Å and 10 Y (2 at 3.73, 4 at 3.85 and 4 at 3.98 Å)", "Y2": "3 Sn (2 at 3.10 and 1 at 3.26 Å), 2 In at 3.63 Å and 10 Y (2 at 3.72, 4 at 3.88 and 4 at 3.98 Å)", "Y3": "3 In at 3.20 Å, 3 Sn at 3.23 Å and 8 Y (2 at 3.30 to 3.40 and 6 at 3.85 to 3.88 Å)", "In": "9 Y at 3.11 to 3.63 Å", "Sn": "9 Y at 3.10 to 3.63 Å"}, "shortest_distances_of_other_pairs_Å": {"In–Sn": 3.82}, "lowest_mixture_of_other_formulas": [{"formula": "Y5Sn3", "space_group": "P6_3/mcm", "share_of_atoms": 0.5, "formation_energy_eV_per_atom": -0.866, "structure_is_from": "the Materials Project"}, {"formula": "Y3In2", "space_group": "I4/mcm", "share_of_atoms": 0.312, "formation_energy_eV_per_atom": -0.592, "structure_is_by_analogy": true}, {"formula": "Y2In", "space_group": "P6_3/mmc", "share_of_atoms": 0.188, "formation_energy_eV_per_atom": -0.495, "structure_is_from": "the Materials Project"}], "energy_above_that_mixture_meV_per_atom": 0}, "structure": {"cell": {"a": 8.964, "c": 6.696}, "sites": [["Y", "3f", 0.2404, 0, 0], ["Y", "3g", 0.7603, 0, 0.5], ["Y", "4h", "1/3", "2/3", 0.2462], ["In", "3f", 0.6027, 0, 0], ["Sn", "3g", 0.397, 0, 0.5]], "relaxed_in": "r²SCAN", "before_relaxation": {"source": "a calculated one from the Alexandria database", "space_group": "P-62m", "cell": {"a": 8.992, "c": 6.658}, "sites": [["Y", "3f", 0.2383, 0, 0], ["Y", "3g", 0.761, 0, 0.5], ["Y", "4h", "1/3", "2/3", 0.247], ["In", "3f", 0.6012, 0, 0], ["Sn", "3g", 0.3974, 0, 0.5]]}}, "notes_on_the_results": {"notes": ["The relaxed crystal is itself among the listed phases, one from Alexandria.", "DFT often gives a metal weak moments that the real one lacks, so this one's may not be real."]}, "run_times": {"relaxation_and_ground_state": ["The learned potential PET-MAD, first guess at the structure, which DFT may not use (16 atoms): 24 s on 4 vCPUs (AMD EPYC).", "r²SCAN single point, 5 runs (16 atoms): from 20 s (96 k-points, light settings) to 69 s (96 k-points, spin-polarised, light settings) on 4 vCPUs (AMD EPYC), summing to 4.1 min.", "r²SCAN single point, 6 runs: from 17 s (16 atoms, 288 k-points) to 67 s (32 atoms, 48 k-points, spin-polarised, light settings) on 16 vCPUs (AMD EPYC), summing to 4.0 min.", "r²SCAN relaxation (16 atoms, 150 k-points, spin-polarised, 4 steps): 41 s on 16 vCPUs (AMD EPYC).", "r²SCAN single point with band energies (16 atoms, 288 k-points, bands at 68 k-points, spin-polarised): 82 s on 16 vCPUs (AMD EPYC).", "r²SCAN single point with density of states (16 atoms, 80 k-points, 640-point k-mesh for the density of states, spin-polarised): 33 s on 16 vCPUs (AMD EPYC).", "r²SCAN+SOC single point with density of states (16 atoms, 80 k-points, 640-point k-mesh for the density of states): 1.8 min on 16 vCPUs (AMD EPYC).", "Together these used 2.5 vCPU-hours."]}}